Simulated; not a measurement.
{"formula": "Eu2AtBr3", "space_group": "P6_3mc", "property": "Mössbauer parameters", "of": {"nucleus": "151Eu"}, "method": {"name": "r²SCAN+rVV10", "program": "dft", "known_error": "In our tests its isomer shifts missed 26 measured ones by 1.3 mm/s on average, of a range of 14."}, "notes": ["The parameters are for atoms at rest. Velocities are for the γ ray of 21.54 keV. The coupling is eQVzz, for the ground level's tabulated quadrupole moment Q of +903 mb (Stone, IAEA, INDC(NDS)-0833, 2021). A site's number counts its element's sites in the structure's order.", "The isomer shift is against EuF₃, from the density at the nucleus by a straight line that is fitted to the measured shifts of 26 sites. It spreads the shifts of Eu(II) about half as widely again as they are measured. For Eu(III) it has held only in oxides and a fluoride. Beside Cl and Br, r²SCAN left that ion partly divalent, and its shift 4 mm/s too low. We haven't compared this nucleus's calculated couplings with measured ones.", "Spin–orbit coupling is left out, which can move the gradients at and beside Eu and At. In our tests it moved some heavy elements' by next to nothing, and Bi's in Bi₂Se₃ by over half.", "The gradients are those of the magnetic state, whose order, uneven filling of the orbitals or slight distortion can give a site a gradient or an asymmetry that the structure's symmetry forbids.", "The line was fitted to shifts from −13.6 to +0.8 mm/s, so one outside that range may be further off.", "The remaining notes are on the crystal's structure and ground state.", "Nearly all the compounds of At from which the hull is built are copies of like elements' compounds, so a missing competing phase is likelier than usual.", "r²SCAN can make the volume of a compound of divalent Eu 5% too small. Spin–orbit coupling, left out unless a result names it, is strong in At. In our r²SCAN tests it raised four astatides' formation energies by 0.2 eV per At atom, lowered KAtF₄'s by as much, and narrowed the astatides' gaps by up to 0.9 eV.", "r²SCAN puts europium's filled 4f states too high, so the real gap may be much wider than r²SCAN's.", "With spin–orbit coupling a gap in r²SCAN+rVV10 is usually too narrow, so it needn't be nearer the real one than the gap without.", "r²SCAN+rVV10 can choose the wrong magnetic order, or give one to a crystal that really has none."], "caution": "The crystal's structure or ground state is in some doubt; see the notes after the results.", "values": {"sites": {"Eu1": {"isomer_shift_mm_per_s": -13.3, "quadrupole_coupling_mm_per_s": 3.51, "Vzz_1e21_V_per_m2": 2.79, "asymmetry": 0, "Vzz_axis": "along c"}, "Eu2": {"isomer_shift_mm_per_s": -13.9, "quadrupole_coupling_mm_per_s": 8.63, "Vzz_1e21_V_per_m2": 6.87, "asymmetry": 0, "Vzz_axis": "along c"}}, "mean_isomer_shift_mm_per_s": -13.6}, "structure": {"cell": {"a": 4.537, "c": 25.394}, "sites": [["Eu", "2b", "1/3", "2/3", 0], ["Eu", "2b", "1/3", "2/3", 0.2668], ["At", "2b", "1/3", "2/3", 0.5802], ["Br", "2a", 0, 0, 0.2069], ["Br", "2a", 0, 0, 0.4414], ["Br", "2b", "1/3", "2/3", 0.8276]], "relaxed_in": "r²SCAN+rVV10", "starting_structure": "a guess, made by putting other elements into another crystal's structure, with its cell estimated from like compounds, by learned potentials and a fit to DFT's volumes"}, "ground_state": {"method": "r²SCAN+rVV10", "program": "dft", "energy_above_hull_meV_per_atom": 62, "magnetic_order": "ferromagnetic", "kind_of_order_is_decided_in_this_method": false}, "notes_on_the_results": {"notes": ["No hyperfine field is given, since in our tests at Eu and Gd its contact part was 3 to 8 times the whole measured field.", "The remaining notes are on the crystal's structure and ground state.", "The magnetic order is undecided, since the lowest states are too close to rank with confidence.", "The gap depends on the order: in r²SCAN+rVV10 and on the same k-points, another state, with opposed spins and no net moment, has a gap that is 0.05 eV wider."]}, "run_times": {"this_property": ["r²SCAN+rVV10 single point with electric field gradients (12 atoms, 128 k-points, spin-polarised): 68 s on 16 vCPUs (Intel Xeon)."]}}